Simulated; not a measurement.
{"formula": "SrCu9Ga4", "space_group": "I4/mcm", "property": "orbital make-up of the electronic states", "method": {"name": "r²SCAN, with Löwdin's projections of the states", "program": "our DFT code", "known_error": "In our tests on 61 crystals, our DFT code and VASP agreed within 0.05 eV on a centre and 1 point on a share nine times in ten, but another choice of orbitals often changes a share by 10 to 60% of itself, and typically moves a centre by 0.1 eV, or by 0.3 for an early metal's d and 0.7 for a metal's p."}, "notes": ["Our DFT code projects the states on free atoms' orbitals, made orthogonal by Löwdin's method, and our own script averages over energy, so counts and shares are approximate.", "A shell's centre is the mean energy of the middle 80% of its filled states, over all its element's atoms, and its marks are the means around their 10% and 90% points. Its count includes its share of the bonds, so a formally empty shell has one too.", "Energies are from the Fermi level, and states are counted down to −12 eV, or −17 for Ga 4s and Ga 4p. A shell may have gaps between its marks, so its centre is a mean and needn't be a level. Weight in a distant band can pull a mark far out, and the centre too.", "Densities of states are of both spins, and are converged to about 5%, except beside narrow peaks and in dips. Those at the Fermi level are averaged over about 0.1 eV, so beside a steep edge they take in its tail.", "The rest of the states lies in shells that aren't named, such as most elements' outer s, or in no orbital, as between the atoms. Most metals' empty p shells aren't projected on, so their neighbours' counts and shares take in part of that weight.", "The empty d shell of Sr is projected on for the shares, and not for the counts.", "The d shell of Sr is wide enough to take in part of the neighbours' states, so its weight at the Fermi level can be too high."], "structure": {"cell": {"a": 8.217, "c": 11.922}, "sites": [["Sr", "4a", 0, 0, 0.25], ["Cu", "4d", 0, 0.5, 0], ["Cu", "16k", 0.0637, 0.2048, 0], ["Cu", "16l", 0.1153, 0.6153, 0.3212], ["Ga", "16l", 0.18, 0.68, 0.1211]], "relaxed_in": "r²SCAN", "starting_structure": "a calculated one from the Alexandria database"}, "values": {"filled_shells": {"Cu 3d": {"electrons_per_atom": 9.7, "centre_eV": -3.17, "lower_mark_eV": -4.4, "upper_mark_eV": -2.1}, "Ga 4s": {"electrons_per_atom": 1.4, "centre_eV": -6.65, "lower_mark_eV": -9.5, "upper_mark_eV": -1.5}, "Ga 4p": {"electrons_per_atom": 2.8, "centre_eV": -3.26, "lower_mark_eV": -7.0, "upper_mark_eV": -0.4}}, "states_at_the_fermi_level_per_eV_per_atom": 0.42, "mean_states_per_eV_per_atom_in_ranges_from_the_fermi_level": {"−1.5 to 0 eV": 0.42, "−0.3 to 0 eV": 0.46, "0 to 0.3 eV": 0.41, "0 to 1.5 eV": 0.23}, "shares_at_the_fermi_level_percent": {"Ga 4p": 47, "Cu 3d": 22, "Sr 4d": 9, "Ga 4s": 5, "the rest": 17}, "states_at_the_fermi_level_per_eV_per_atom_of_its_element": {"Sr 4d": 0.51, "Cu 3d": 0.15, "Ga 4s": 0.072, "Ga 4p": 0.69}}, "ground_state": {"method": "r²SCAN", "program": "our DFT code", "energy_above_hull_meV_per_atom": 0, "magnetic_order": "none"}, "notes_on_the_results": {"notes": ["Within 1.5 eV of the Fermi level the density of states, per eV and atom and averaged over about 0.1 eV, is highest (0.47) at −0.35 eV. Within 1.5 eV of the Fermi level it is lowest (0.100) at +1.30 eV."]}, "run_times": {"this_property": ["Our DFT code, r²SCAN single point with density of states, 2 runs (28 atoms, 6×6×6 k-mesh, 11×11×11 k-mesh for the density of states): 2.5 to 3.5 min each on 16 vCPUs (Intel Xeon).", "Of these, the runs added for the analysis of the shells (methods run: r²SCAN) used 55 vCPU-minutes.", "Of these, the runs added for the analysis of the Fermi level (methods run: r²SCAN) used 40 vCPU-minutes.", "A calculation may also rest on runs that weren't added for it."]}}